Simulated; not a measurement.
{"formula": "Ca3(BH4)3(BO3)", "space_group": "Cmc2_1", "property": "electronic permittivity and Born charges", "method": {"name": "HSE06 perturbation theory, with the ions held, on the structure from r²SCAN", "program": "dft", "known_error": "In our tests of HSE06 on 19 crystals without moments, the electronic permittivity was typically 2% from the measured one, and at worst 35% too low, but no tested crystal was molecular or hydrogen-bonded."}, "notes": ["The indices and the reflectance, at normal incidence, hold well below the gap and above the vibrations, and the polarisability is by Clausius and Mossotti's relation. A single permittivity is a mean over directions, and the single index and the reflectance follow from the mean electronic permittivity. The principal indices are listed lowest first, and the birefringence is their spread.", "Tensors have x along a and y in the plane of a and b, and a Born tensor is that of the atom at its site's listed position, with a row for each direction of the field. An element's sites are numbered in the structure's order.", "The structure's stability wasn't tested in HSE06.", "The remaining notes are on the crystal's structure and ground state.", "The gap in r²SCAN is typically 20 to 30% too narrow, by our tests."], "structure": {"cell": {"a": 8.937, "b": 7.999, "c": 11.748}, "sites": [["Ca", "4a", 0, 0.0793, 0], ["Ca", "8b", 0.2318, 0.2217, 0.2684], ["H", "4a", 0, 0.3508, 0.7928], ["H", "4a", 0, 0.4105, 0.3339], ["H", "8b", 0.1088, 0.4879, 0.1932], ["H", "8b", 0.1245, 0.2405, 0.4523], ["H", "8b", 0.1623, 0.3356, 0.979], ["H", "8b", 0.1799, 0.1238, 0.5945], ["H", "8b", 0.2442, 0.3575, 0.5643], ["B", "4a", 0, -0.001, 0.7758], ["B", "4a", 0, 0.4931, 0.754], ["B", "8b", 0.2235, 0.2213, 0.5216], ["O", "4a", 0, 0.1233, 0.1932], ["O", "8b", 0.1329, 0.0485, 0.8241]], "relaxed_in": "r²SCAN", "starting_structure": "a calculated one from the Materials Project"}, "values": {"electronic_permittivity": 2.78, "refractive_index": 1.67, "principal_refractive_indices": [1.659, 1.668, 1.676], "birefringence": 0.017, "reflectance_below_the_gap": 0.063, "electronic_polarisability_Å3_per_formula_unit": 18.7, "electronic_permittivity_tensor": [[2.81, 0, 0], [0, 2.75, 0], [0, 0, 2.78]], "born_charges_e": [{"site": "Ca1", "mean": 2.4, "tensor": [[2.43, 0, 0], [0, 2.1, 0.02], [0, 0.15, 2.66]]}, {"site": "Ca2", "mean": 2.38, "tensor": [[2.38, 0.17, 0.09], [0.16, 2.46, 0.05], [0.03, 0.01, 2.29]]}, {"site": "H1", "mean": -0.36, "tensor": [[-0.32, 0, 0], [0, -0.56, 0.15], [0, 0.13, -0.2]]}, {"site": "H2", "mean": -0.32, "tensor": [[-0.25, 0, 0], [0, -0.42, 0.2], [0, 0.17, -0.28]]}, {"site": "H3", "mean": -0.32, "tensor": [[-0.5, 0.05, 0.19], [0.03, -0.27, -0.02], [0.14, -0.02, -0.19]]}, {"site": "H4", "mean": -0.33, "tensor": [[-0.34, -0.01, -0.2], [-0.05, -0.13, 0.01], [-0.2, 0.03, -0.52]]}, {"site": "H5", "mean": -0.33, "tensor": [[-0.5, 0.03, -0.12], [-0.02, -0.18, 0.04], [-0.14, 0.07, -0.31]]}, {"site": "H6", "mean": -0.36, "tensor": [[-0.25, -0.14, 0.05], [-0.16, -0.37, 0.15], [0.06, 0.13, -0.45]]}, {"site": "H7", "mean": -0.32, "tensor": [[-0.22, -0.15, -0.01], [-0.15, -0.41, -0.13], [0, -0.17, -0.32]]}, {"site": "B1", "mean": 1.93, "tensor": [[2.64, 0, 0], [0, 1.45, 1.03], [0, 1.03, 1.71]]}, {"site": "B2", "mean": 0.17, "tensor": [[0.11, 0, 0], [0, 0.23, 0.03], [0, -0.03, 0.18]]}, {"site": "B3", "mean": 0.19, "tensor": [[0.2, -0.04, -0.04], [0.03, 0.16, -0.06], [-0.01, 0.01, 0.2]]}, {"site": "O1", "mean": -1.9, "tensor": [[-1.75, 0, 0], [0, -1.75, 0.43], [0, 0.4, -2.2]]}, {"site": "O2", "mean": -1.87, "tensor": [[-2.22, -0.32, -0.1], [-0.3, -1.77, -0.17], [-0.14, -0.2, -1.63]]}]}, "ground_state": {"method": "r²SCAN", "program": "dft", "energy_above_hull_meV_per_atom": 0, "magnetic_order": "none"}, "run_times": {"this_property": ["HSE06 single point (44 atoms, 8 k-points): 17 s on 16 vCPUs (AMD EPYC).", "HSE06 DFPT permittivity and Born charges with their ground state (44 atoms, 8 k-points, further k-points of its own for the field's response): 60 s on 16 vCPUs (AMD EPYC).", "Together these used 21 vCPU-minutes."]}}